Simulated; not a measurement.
{"formula": "Ag2Te4O11", "space_group": "P-1", "property": "spin–orbit splittings at the band edges", "method": {"name": "r²SCAN with spin–orbit coupling", "program": "dft", "known_error": "In our tests on 11 semiconductors with no atom heavier than tellurium, r²SCAN's split-off energies were typically 5% under the measured ones (in Carrier and Wei, arXiv:cond-mat/0403409), while its gaps are usually too narrow, and its spin splittings have had only one test against measurement (Sakano et al., arXiv:1205.3005)."}, "notes": ["The bands, and so the gap, were made self-consistent with spin–orbit coupling, with no atom moved.", "The crystal has an inversion, which with time reversal keeps every level twofold, so no band's spins are split.", "Coordinates of k are in the reciprocal axes of the conventional cell.", "The remaining notes are on the crystal's structure and ground state.", "r²SCAN puts Cu's and Ag's filled d levels too high, so such a compound's gap is typically 0.8 to 1.5 eV too narrow, and can close."], "values": {"r²SCAN_gap_without_the_coupling_eV": 1.86, "r²SCAN_gap_with_the_coupling_eV": 1.82, "valence_top_at": "near k = (0.17, −0.42, 0.33)", "conduction_bottom_at": "zone-boundary point k = (0.5, 0, 0)", "valence_spin_splitting_meV": 0, "valence_spin_splitting_coefficient_α_eV_Å": 0, "conduction_spin_splitting_meV": 0, "conduction_spin_splitting_coefficient_α_eV_Å": 0}, "structure": {"cell": {"a": 7.303, "b": 7.401, "c": 9.671, "alpha": 95.39, "beta": 93.33, "gamma": 119.51}, "sites": [["Ag", "2i", 0.0106, 0.3239, 0.1489], ["Ag", "2i", 0.2302, 0.2207, 0.4883], ["Te", "2i", -0.0041, 0.181, 0.8285], ["Te", "2i", 0.2247, 0.7145, 0.4985], ["Te", "2i", 0.4862, 0.6876, 0.8102], ["Te", "2i", 0.4892, 0.1921, 0.8135], ["O", "2i", 0.0592, 0.8013, 0.3625], ["O", "2i", 0.079, 0.4402, 0.3991], ["O", "2i", 0.2048, 0.1067, 0.7412], ["O", "2i", 0.2151, 0.5031, 0.8612], ["O", "2i", 0.2324, 0.1339, 0.235], ["O", "2i", 0.2297, 0.7325, 0.123], ["O", "2i", 0.3866, 0.8908, 0.7995], ["O", "2i", 0.3923, 0.1825, 0.9971], ["O", "2i", 0.3938, 0.5932, 0.6152], ["O", "2i", 0.4109, 0.5079, 0.1687], ["O", "2i", 0.4656, 0.8118, 0.3811]], "relaxed_in": "r²SCAN", "starting_structure": "a calculated one from the Materials Project"}, "ground_state": {"method": "r²SCAN", "program": "dft", "energy_above_hull_meV_per_atom": 0, "magnetic_order": "none"}, "notes_on_the_results": {"notes": ["Without the coupling, neither edge is a threefold level that lies clear of the other bands, so no split-off energy is given."]}, "run_times": {"this_property": ["r²SCAN+SOC single point with band energies (34 atoms, 24 k-points, with a search for the band edges over many further k-points): 69 s on 16 vCPUs (AMD EPYC)."]}}